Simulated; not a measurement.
{"formula": "BaTm2CoO5", "space_group": "Pnma", "property": "magnetic ground state among collinear orders", "method": {"name": "r²SCAN+U (U = 2.3 eV on Co)", "program": "our DFT code", "known_error": "On oxides and halides with a U in our tests, it told rightly whether a magnet has a net moment or is an antiferromagnet in 158 of 184, missed measured ordered moments by 0.3 μB on average, and gave an order to 10 of 11 that really have none. Its competing phases and elements may have used any of our builds. Put on one zero, their energies agreed within 0.13 meV per atom in nine of ten, but about one magnetic run in fifty ended in another state."}, "notes": ["The moments are spins alone, and a site's is that within a sphere whose radius is about 0.4 of its atom's shortest bond.", "A label such as O1 counts that element's sites, in the structure's order.", "Tm is calculated as trivalent, with its 4f electrons held in the core, so their moment and levels are left out. Its PAW file is pslibrary's, regenerated with an added f projector that was set by agreement with VASP.", "Tm's empty 4f level may really lie below the conduction band, and narrow the gap.", "In our tests on oxides, the gap in r²SCAN with a U missed measured ones by 0.5 eV on average, and was about as often too wide as too narrow."], "caution": "Some of these results are doubtful; see the notes after them.", "structure": {"cell": {"a": 12.129, "b": 5.65, "c": 6.971}, "sites": [["Ba", "4c", 0.0997, 0.25, 0.0794], ["Tm", "4c", 0.2084, 0.25, 0.6215], ["Tm", "4c", 0.4257, 0.25, 0.9021], ["Co", "4c", 0.3467, 0.25, 0.307], ["O", "4c", 0.3968, 0.25, 0.5797], ["O", "8d", 0.0655, 0.5013, 0.6651], ["O", "8d", 0.2246, 0.5003, 0.3639]], "relaxed_in": "r²SCAN+U (U = 2.3 eV on Co)", "starting_structure": "a calculated one from the Materials Project"}, "values": {"magnetic_order_without_4f_moments": "antiferromagnetic", "kind_of_order_is_decided_in_this_method": true, "net_moment_without_4f_moments_μB_per_formula_unit": 0.0, "site_moments_without_4f_moments_μB": {"Co": [2.49, -2.49], "O1": [0.06, -0.06], "O2": [0.05, -0.05], "O3": [0.05, -0.05]}, "list_of_orders": [{"order": "the ground state's order (spins opposed in half of the Co–Co pairs at 5.06 Å, half at 5.39 Å, none at 6.12 Å and all at 6.97 Å)", "energy_meV_per_magnetic_atom": -1.6}, {"order": "spins opposed in half of the Co–Co pairs at 5.06 Å, half at 5.39 Å, none at 6.12 Å and none at 6.97 Å", "energy_meV_per_magnetic_atom": -1.6}, {"order": "spins opposed in none of the Co–Co pairs at 5.06 Å, all at 5.39 Å, all at 6.12 Å and none at 6.97 Å", "energy_meV_per_magnetic_atom": -1.2}, {"order": "spins opposed in half of the Co–Co pairs at 5.06 Å, half at 5.39 Å, half at 6.12 Å and all at 6.97 Å", "energy_meV_per_magnetic_atom": -1.0}, {"order": "spins opposed in all of the Co–Co pairs at 5.06 Å, none at 5.39 Å, all at 6.12 Å and none at 6.97 Å", "energy_meV_per_magnetic_atom": -0.6}, {"order": "parallel spins", "energy_meV_per_magnetic_atom": 0}]}, "ground_state": {"method": "r²SCAN+U", "program": "our DFT code", "energy_above_hull_meV_per_atom": 0}, "notes_on_the_results": {"notes": ["By their coarse meshes of k-points, the list's energies can be several meV off.", "Learned potentials relaxed some other structures of this formula and put them higher, and DFT didn't calculate them, so one may still be lower.", "Spins are opposed in half of the Co–Co pairs at 5.06 Å and in half at 5.39 Å. The spins form alternating (011) layers, 4.4 Å apart.", "This is the lowest state found from 14 collinear starts. The list's distances and energies, per Co, are from rougher runs with fewer k-points, on the structure relaxed from parallel spins. With the full k-points, and relaxed only where that promised a gain, this state lies 1.7 meV per Co below parallel spins. Relaxing this order promised next to no gain, so its structure is the one to which the parallel start relaxed. The list leaves out further states, from −1.0 up.", "The electrons with a U may settle in several states, and this is the lowest that a search found in this cell."]}}